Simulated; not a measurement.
{"formula": "Cu2CdSnTeSe3", "space_group": "Cm", "property": "point defect", "of": {"defect": "Mg on Cu's site"}, "method": {"name": "HSE06 supercell at one k-point, with the atoms held where r²SCAN+rVV10 left them after a search in PBEsol, and corrected for its size", "program": "VASP 6.6.1, with our DFT code for the band gap and the permittivities, and pydefect 0.10.1 for the correction", "known_error": "Twenty donors' levels were 0.13 eV from measured ones on average, but the eight deeper than 0.1 eV were 0.3 off and the worst 1.2; those tests had no host whose gap r²SCAN closes."}, "notes": ["Charges from +1 to −1 were calculated, in a supercell of 48 atoms whose images lie 11.0 Å apart. There, at one mean-value k-point, away from Γ, VASP relaxed ten defect structures with PBEsol, and then, with r²SCAN+rVV10, the best at each charge that the defect held. A relaxation stops, often at its first step in the second functional, once it is predicted to gain under 4 meV more in the first or 8 meV in the second, and that gain is counted. One that runs out of steps may have up to 50 meV left. The size correction (after Kumagai and Oba) uses a static permittivity of 13.0 to 13.8 by axis, from our DFT code's perturbation theory with r²SCAN. That functional gives this crystal next to no gap, so the permittivity is a rough one, from a coarse k-mesh that avoids the points of high symmetry.", "A shallow level's depth isn't the hybrid's own, since the model takes its mass and permittivity from the study in r²SCAN.", "The remaining notes are on the crystal's structure and ground state.", "r²SCAN+rVV10 puts Cu's and Ag's filled d levels too high, so such a compound's gap is typically 0.6 to 1.1 eV too narrow, and can close."], "caution": "Some of these results are doubtful; see the notes after them.", "structure": {"cell": {"a": 8.385, "b": 8.365, "c": 7.141, "beta": 125.45}, "sites": [["Cu", "4b", 0, 0.237, 0], ["Cd", "2a", 0.4948, 0, 0.4763], ["Sn", "2a", 0.98, 0, 0.4839], ["Te", "2a", 0.383, 0, 0.777], ["Se", "2a", 0.8825, 0, 0.7668], ["Se", "4b", 0.352, 0.257, 0.2074]], "relaxed_in": "r²SCAN+rVV10", "starting_structure": "a calculated one from the Open Quantum Materials Database"}, "values": {"host_band_gap_eV": 0.6, "stable_charges": [1, 0], "transition_levels": [{"charges": "+1/0", "above_valence_band_eV": 0.6, "below_conduction_band_eV": 0.0, "kind": "shallow donor"}]}, "ground_state": {"method": "r²SCAN+rVV10", "program": "our DFT code", "energy_above_hull_meV_per_atom": 21, "magnetic_order": "none"}, "repeats": [{"of": "the study of a defect in HSE06", "report": ["Our DFT code repeated one HSE06 run for each charge that counts, on the structure that was picked from VASP's runs, with its own PAW files. Counting from the valence-band top, it has (+1/0) shallow, under 0.01 eV from the conduction-band bottom by a hydrogen-like model (shallow, under 0.01 eV from the conduction-band bottom by a hydrogen-like model). VASP's values are in brackets. Any hydrogen-like estimate comes from our DFT code's own mass. The gap, the step from the supercell's k-point to the true valence-band top and the permittivity weren't repeated. Our DFT code's orbitals weren't examined, so VASP's runs decide which states count. A shallow level is a hydrogen-like estimate, and the search for a deeper state wasn't repeated.", "VASP finds no acceptor level, and the states that our DFT code repeated give none."], "run_times": {"this_calculation": ["Our DFT code, HSE06 single point, 3 runs (48 atoms, 1 k-point): from 56 s to 2.8 min (spin-polarised) on 16 vCPUs (AMD EPYC), summing to 4.9 min.", "pydefect, finite-size charge corrections: 2 s on 4 vCPUs (AMD EPYC).", "Our DFT code, r²SCAN+rVV10 single point with band energies (8 atoms, 100 k-points, bands at 26 k-points): 22 s on 4 vCPUs (AMD EPYC).", "Together these used 80 vCPU-minutes."]}}], "notes_on_the_results": {"notes": ["VASP then ran HSE06 on two of the defect's structures and on the perfect cell, with the atoms held. Those are the states that were stable in r²SCAN or might become so, and the hybrid hasn't tested any other charge. The valence-band top is the perfect cell's highest level, moved by r²SCAN's step from its k-point to the true top, and the gap of 0.6 eV is HSE06's by our DFT code. Spin–orbit coupling is left out, and may narrow that gap by up to a few tenths of an eV.", "As the Fermi level rises through the gap, the defect's charge goes from +1 to 0. (+1/0) is shallow: no deeper state of its electron was found, and a hydrogen-like model with a calculated band mass of 0.079 free-electron masses binds it by under 0.01 eV. No negative state was found to be stable in the gap.", "Counting from the valence-band top, the study from r²SCAN+rVV10's energies, in the same gap, has (+1/0) shallow, under 0.01 eV from the conduction-band bottom by a hydrogen-like model.", "At a charge of +1, it has 3 Se at 2.54 to 2.56 Å and 1 Te at 2.73 Å, where Cu had 3 Se at 2.42 Å and 1 Te at 2.55 Å.", "At a charge of −1 the extra electrons spread widely from each of the search's usual starting structures that settled in PBEsol, whose conduction band lies too low. So four distorted starting structures were relaxed again at a k-point where that band lies 0.21 eV higher. None gave a settled structure with those electrons localised in the gap. A DX centre isn't ruled out.", "With so narrow a gap in r²SCAN the bands are far from parabolic, so the band mass is rough, and so is a shallow level's depth. Only the nearest neighbours are listed, so longer bonds may be left out.", "In r²SCAN+rVV10 the crystal's bands meet or nearly do, so its step to the valence-band top is rough."]}, "run_times": {"this_property": ["Our DFT code, r²SCAN single point (8 atoms, 48 k-points): 13 s on 4 vCPUs (AMD EPYC).", "Our DFT code, r²SCAN single point (8 atoms, 420 k-points): 29 s on 16 vCPUs (AMD EPYC).", "Our DFT code, r²SCAN single point with band energies (8 atoms, 245 k-points, bands at 334 k-points): 28 s on 16 vCPUs (AMD EPYC).", "Our DFT code, r²SCAN single point with band energies, 3 runs (8 atoms): from 28 s (100 k-points, bands at 4 k-points) to 79 s (245 k-points, bands at 5 k-points) on 4 vCPUs, summing to 2.7 min.", "Our DFT code, HSE06 single point with band energies, 2 runs (8 atoms, 75 k-points): 2.2 min (bands at 3 k-points) and 2.6 min (bands at 5 k-points) on 16 vCPUs (AMD EPYC).", "Our DFT code, HSE06 single point (8 atoms, 75 k-points): 1.7 min on 16 vCPUs (AMD EPYC).", "Our DFT code, r²SCAN DFPT permittivity and Born charges with their ground state (8 atoms, 45 k-points): 8.8 min on 4 vCPUs (Intel Xeon 6975P-C).", "Our DFT code, r²SCAN DFPT Γ-point phonons with their ground state (8 atoms, 45 k-points): 36 min on 4 vCPUs (AMD EPYC 9R45).", "pydefect, finite-size charge corrections, 10 runs: 2 to 3 s each on 4 vCPUs, summing to 23 s.", "Its runs, timed or not, include those on the perfect crystal, and the semilocal search for the defect's structures."]}}